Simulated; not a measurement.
{"formula": "La8SiSe4S3", "space_group": "R-3m", "property": "plasma frequency and Fermi velocity", "method": {"name": "r²SCAN+rVV10", "program": "The DFT code and BoltzTraP2 26.3.1", "known_error": "In our tests on 28 metals, its plasma frequencies missed the measured ones by 13% in the median and were mostly too high, most of all in the magnets Fe and FeSn, at 1.7 and 2.6 times the measured."}, "notes": ["BoltzTraP2 interpolated the bands from 8672 irreducible k-points. The sums over the Fermi surface are at 300 K, without spin–orbit coupling. The plasma frequency is Drude's, unscreened. All electrons are taken to have one mean free path λ, which isn't calculated. Correlations that make electrons heavier are left out."], "values": {"plasma_frequency_eV": 3.32, "rms_fermi_velocity_1e5_m_per_s": 5.16, "resistivity_times_mean_free_path_1e-16_ohm_m2": 24.4, "lowest_plasma_frequency_eV": 2.78, "highest_plasma_frequency_eV": 3.57, "resistivity_times_mean_free_path_along_best_axis_1e-16_ohm_m2": 21.4, "resistivity_times_mean_free_path_along_worst_axis_1e-16_ohm_m2": 33.6}, "structure": {"cell": {"a": 8.48, "c": 21.114}, "sites": [["La", "6c", 0, 0, 0.2558], ["La", "18h", 0.1666, 0.8334, 0.5884], ["Si", "3a", 0, 0, 0], ["Se", "3b", 0, 0, 0.5], ["Se", "9d", 0.5, 0, 0.5], ["S", "9e", 0.5, 0, 0]], "relaxed_in": "r²SCAN+rVV10", "starting_structure": "a calculated one from the Alexandria database"}, "ground_state": {"method": "r²SCAN+rVV10", "program": "dft", "energy_above_hull_meV_per_atom": 6, "magnetic_order": "none"}, "notes_on_the_results": {"notes": ["The plasma frequency is 3.57 eV in the ab plane and 2.78 along c, with a root mean square of 3.32. On their own k-mesh, these sums have 0.44 states per eV and atom at the Fermi level.", "The resistivity times λ is 21.4 × 10⁻¹⁶ Ω m² in the ab plane and 33.6 along c, with a harmonic mean of 24.4."]}, "run_times": {"this_property": ["r²SCAN+rVV10 single point with band energies, 21 runs (16 atoms, 5×5×5 k-mesh): from 13 s (bands at 32 k-points) to 2.6 min (bands at 1,239 k-points) on 16 vCPUs, summing to 29 min.", "BoltzTraP2, band interpolation and Boltzmann transport, 6 runs (16 atoms): from 4 s (7 bands, 32 irreducible k-points) to 72 s (8 bands, 3,009 irreducible k-points) on 4 vCPUs (AMD EPYC), summing to 1.7 min.", "BoltzTraP2, band interpolation and Boltzmann transport (16 atoms, 8 bands, 8,672 irreducible k-points): 5.2 min on 32 vCPUs (Intel Xeon).", "Together these used 11 vCPU-hours."]}}